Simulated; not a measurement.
{"formula": "RbCoVF6", "space_group": "C2/c", "property": "Bader charges", "method": {"name": "r²SCAN+U (U = 2.3 eV on Co and 1 eV on V), with Bader's analysis of the density", "program": "our DFT code", "known_error": "In our tests on over 100 crystals, our DFT code's and VASP's mean charges of an element differed by 0.01 e in the median, and by about 0.3 e at most, in perchlorates, where our DFT code's match a calculation with all the electrons."}, "notes": ["A Bader charge is not an oxidation state: in a salt it's usually smaller, and in an alloy it also counts how the atoms share the space.", "Our own script averages the atoms' charges, and gives any maximum of the density on a bond between two like atoms of a non-metal or metalloid to those atoms.", "The remaining notes are on the crystal's structure and ground state.", "In our tests on five chlorides and bromides, the gap in r²SCAN with a U was up to 1.5 eV too narrow. We have tested no fluoride, whose gap may be several eV too narrow.", "r²SCAN+U can choose the wrong magnetic order, or give one to a crystal that really has none.", "With a U, an order of the d orbitals can distort a crystal far more than it really does."], "caution": "The crystal's structure or ground state is in some doubt; see the notes after the results.", "structure": {"cell": {"a": 10.358, "b": 10.367, "c": 7.229, "beta": 133.98}, "sites": [["Rb", "4e", 0, 0.3631, 0.25], ["Co", "4a", 0, 0, 0], ["V", "4c", 0.25, 0.25, 0], ["F", "4e", 0, 0.0805, 0.25], ["F", "4e", 0, 0.6845, 0.25], ["F", "8f", 0.2021, 0.1287, 0.1453], ["F", "8f", 0.2039, 0.1244, 0.7668]], "relaxed_in": "r²SCAN+U (U = 2.3 eV on Co and 1 eV on V)", "starting_structure": "a guess, made by putting other elements into a known structure and scaling its cell"}, "values": {"mean_charges_e": {"Rb": 0.94, "Co": 1.56, "V": 2.12, "F": -0.77}, "mean_basin_volumes_Å3": {"Rb": 30.5, "Co": 9.1, "V": 7.7, "F": 15.2}}, "ground_state": {"method": "r²SCAN+U", "program": "our DFT code", "energy_above_hull_meV_per_atom": 15, "magnetic_order": "ferrimagnetic"}, "notes_on_the_results": {"notes": ["The remaining notes are on the crystal's structure and ground state.", "The crystal's structure is within 0.1 Å of space group Imma.", "The crystal's relaxation began in space group Imma with 18 atoms in the primitive cell, and didn't keep that symmetry.", "The crystal lies 15 meV per atom above another structure of this formula, one built by analogy with a form of RbCuVF₆, in space group Pnma."]}, "run_times": {"this_property": ["Our DFT code, r²SCAN+U single point with Bader charges (18 atoms, 144 k-points, spin-polarised): 24 s on 16 vCPUs (AMD EPYC)."]}}